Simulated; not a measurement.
{"formula": "Sn3O4", "space_group": "P2_1/c", "property": "vacancy", "of": {"defect": "O vacancy", "site": ["O", "4e", 0.2313, 0.6802, 0.5028], "charge": 0}, "method": {"name": "r²SCAN+rVV10 supercell, relaxed in a fixed cell", "program": "dft", "known_error": "In 25 pure metals the vacancy's energy was 0.3 eV from the measured one on average and up to 1.1 eV off, and O's in twelve oxides 0.8 eV and up to 1.9; no alloy or metallic compound was checked, and of magnetic compounds only two oxides, whose O vacancies were 0.3 and 0.9 eV too high."}, "notes": ["It is in a supercell of 70 atoms that repeats every 10.4 Å.", "In the compound the chemical potential of O is at most its element's, and wherever it is lower, the vacancy costs less by as much.", "Only the neutral defect was calculated, though in a crystal with a gap a charged one may cost less.", "An element's sites are numbered in the order in which the structure lists them.", "The values leave out spin–orbit coupling.", "The remaining notes are on the crystal's structure and ground state.", "The gap in r²SCAN+rVV10 is typically 20 to 30% too narrow, by our tests."], "structure": {"cell": {"a": 8.142, "b": 4.843, "c": 5.751, "beta": 94.85}, "sites": [["Sn", "2a", 0, 0, 0], ["Sn", "4e", 0.3263, 0.0018, 0.7091], ["O", "4e", 0.0965, 0.1975, 0.7245], ["O", "4e", 0.2313, 0.6802, 0.5028]], "relaxed_in": "r²SCAN+rVV10", "starting_structure": "a calculated one from the Materials Cloud three-dimensional crystals database, as copied in the data set Massive Atomic Diversity"}, "values": {"formation_energy_with_its_atom_put_in_its_element_eV": 4.42, "the_same_with_no_atom_moved_eV": 4.7, "element_as": "O₂ molecules", "change_of_net_moment_muB": 0.0}, "ground_state": {"method": "r²SCAN+rVV10", "program": "dft", "energy_above_hull_meV_per_atom": 25, "magnetic_order": "none"}, "notes_on_the_results": {"notes": ["Of the sites that DFT relaxed, the cheapest is O2.", "Relaxing moves the nearest atoms: 3 Sn by 0.01 to 0.34 Å inwards. The only distance that shortens by 0.4 Å or more, to under 3.6 Å, is Sn–Sn, from 3.72 to 3.21 Å.", "The crystal's gap in r²SCAN+rVV10 is 2.08 eV, and the vacancy leaves 2.0 electrons in it, about 0.4 eV above the valence band.", "A learned potential (PET-OMat) gave DFT its first guesses, and found no other low minimum by pushing the atoms around this vacancy. From the undistorted crystal, DFT reached the same energy. Also relaxed: O1, 0.30 eV higher (its largest move is Sn's 0.20 Å and its highest filled level lies about 0.3 eV above the valence band)."]}, "run_times": {"this_property": ["The learned potential PET-OMat, relaxations of a supercell with a vacancy (69 atoms, 2 defect positions): 37 s on 16 vCPUs (Intel Xeon).", "r²SCAN+rVV10 relaxation in a fixed cell, 5 runs (8 k-points): from 25 s (70 atoms, 5 steps) to 45 s (69 atoms, 10 steps) on 16 vCPUs (AMD EPYC), summing to 3.0 min.", "r²SCAN+rVV10 single point, 11 runs (69 atoms): from 24 s (8 k-points) to 51 s (8 k-points, spin-polarised) on 16 vCPUs, summing to 7.1 min.", "r²SCAN+rVV10 single point, 2 runs (14 atoms): 9 s (40 k-points) and 15 s (90 k-points) on 4 vCPUs (AMD EPYC).", "Together these used 2.9 vCPU-hours.", "Its runs, timed or not, include those on the perfect crystal, but not any shared ones behind its element's energy."]}}